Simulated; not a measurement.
{"material": "amorphous SiO₂/largely crystalline HfO₂ with an oxide layer of 50% Na and 50% Ti", "family": "dipole layers between amorphous silica and largely crystalline hafnia", "design": {"dopant": "Ti", "codopant": "Na", "share": 50}, "added_cations_1e14_per_cm2": {"Na": 3.63, "Ti": 3.63}, "method": "Learned potentials made this structure. NEP89 quenched the two films, and PET-MAD relaxed them, and then, with every mass set to 25 u, melted the middle of the stack at 5000 K, held it at 3200 K for 4.5 ps, cooled it to 1400 K in 9 ps and then to 100 K, and relaxed it. r²SCAN at 500 eV (PAW, Γ point, dipole correction) then relaxed it for up to 12 steps, towards 0.12 eV/Å. Atoms tagged 0 stayed where the potentials put them, and those tagged 2 moved as one body. The undoped stacks' and crystalline oxides' values were calculated beforehand in the DFT code, with the same PAW files. A threshold shift is the vacuum step of a blank, which is the same stack with a layer of HfO₂, less this stack's.", "check_against_measurements": "This method missed its check: for six elements, differences between mean shifts were 0.32 V off, where 0.25 was allowed and predicting no change gives 0.44. That supports a large change's direction, and not its size. The other quantities are unchecked. No measured shift was compared for Na. Measured with Ti alone, in other stacks: about +0.25 V for 1 nm of its oxide (Maeng et al., Applied Physics Letters 96, 082905, 2010).", "limits": "There is no silicon channel, gate metal or fixed charge, and the layer was put at the interface by hand. The potentials have no explicit long-range electrostatics. PET-MAD's energies favour large dipoles more than r²SCAN's do, so it probably exaggerates differences between layers. The slab's free faces can set its gap. The melt's height is fixed by an assumed volume for each oxide, which the added thickness mostly repeats.", "note": "This is one small glass. Its step scatters from glass to glass by 0.6 to 1.2 V, depending on the layer, so only the mean of many is a prediction. A state's shares are as the DFT code divides it among the atoms, and another division would give other shares.", "zero_of_the_shifts": "The blank only adds HfO₂ to HfO₂, which should shift nothing, yet its vacuum step lies 0.26 ± 0.05 V from that of the stack with no layer, for an unknown cause. So the zero of these shifts is unsure by about that much, and those from the blank were mostly more negative than the measured ones.", "threshold_shift_of_all_cells_V": {"mean": -0.97, "standard_error": 0.075, "cells": 127, "mean_from_the_stack_with_no_layer": -0.704}, "r2SCAN": {"vacuum_step_hafnia_less_silica_eV": 0.456, "slab_gap_eV": 2.582, "highest_filled_state_shares": {"Si": 0.0, "O": 0.95, "Hf": 0.05, "Na": 0.0, "Ti": 0.0}, "lowest_empty_state_shares": {"Si": 0.02, "O": 0.23, "Hf": 0.01, "Na": 0.0, "Ti": 0.74}, "threshold_shift_V": -2.388, "largest_force_left_eV_per_angstrom": 0.469, "dopants": {"Na": {"effective_coordination_number": 4.21, "oxygen_bond_angstrom": 2.414, "share_of_its_oxygens_on_Si": 0.59, "share_of_its_oxygens_on_Hf": 0.35}, "Ti": {"effective_coordination_number": 3.93, "oxygen_bond_angstrom": 1.839, "share_of_its_oxygens_on_Si": 0.43, "share_of_its_oxygens_on_Hf": 0.36}}, "Si_O_Si_bridges": 44, "oxygens_on_one_Si": 9, "O_O_bonds": 0}, "structure_from_the_learned_potentials": {"cell_angstrom": [10.5, 10.5, 28.0], "elements": "Si O O O O Si Si O O O Si O Si O O Si Si O Si Si O O O O O O O Si O O Si O O O O O O O Si O Si Si O O Si O Si O O O O Si O O O O Si O O O Si O O Si O O Si O O Si Si Si O Hf Hf O O O O O O O O Hf O Hf O O O O O Hf O Hf O Hf O O O O O Hf Hf O O Hf Hf O O O O O Hf Hf O O O O Hf Hf O O O O Hf Hf O O O O Hf Hf O O Hf Hf O Hf Hf O O O Hf O Na O Ti Na O O Ti O O Ti Na O O O O O Na Ti", "tags": "000001011011011100101010101100101100001101100101011011011110000110100100221222121111112221212121122121112212111222111122122112111222222112212211111111111111111111", "positions_angstrom": [[2.89, 8.423, 5.602], [7.888, 6.806, 5.95], [8.286, 2.009, 6.929], [9.665, 8.575, 5.454], [4.387, 8.602, 5.027], [9.246, 2.12, 12.142], [6.776, 9.222, 8.484], [4.194, 3.396, 9.551], [0.296, 4.9, 12.358], [8.072, 8.752, 7.62], [10.453, 1.225, 14.87], [0.553, 5.57, 9.852], [1.938, 3.24, 6.669], [7.291, 0.042, 9.307], [6.546, 5.383, 14.367], [9.543, 6.118, 9.584], [1.843, 8.073, 8.143], [3.144, 2.26, 6.19], [0.344, 8.622, 10.537], [1.388, 6.0, 6.144], [6.101, 2.025, 10.392], [4.971, 0.527, 5.437], [3.812, 5.93, 13.702], [1.742, 9.541, 5.245], [8.669, 5.53, 10.813], [8.966, 5.626, 8.139], [9.715, 7.749, 9.763], [9.152, 5.072, 12.321], [0.643, 9.047, 7.602], [0.4, 2.81, 6.365], [0.434, 1.216, 9.896], [2.182, 4.626, 5.906], [4.497, 7.777, 11.598], [8.548, 3.551, 12.52], [7.006, 9.18, 5.192], [5.868, 2.868, 5.881], [1.496, 6.551, 7.676], [10.315, 5.756, 5.846], [3.43, 7.094, 12.67], [6.332, 8.211, 9.727], [8.16, 8.385, 6.026], [6.876, 0.66, 10.757], [8.074, 1.024, 11.776], [10.125, 0.452, 5.974], [8.85, 5.644, 6.515], [2.076, 1.528, 9.928], [0.329, 9.528, 6.064], [1.827, 8.348, 9.749], [4.987, 1.571, 7.941], [10.136, 2.3, 10.778], [2.82, 8.49, 13.363], [9.874, 1.693, 6.946], [1.305, 1.932, 15.425], [5.818, 10.081, 11.42], [2.157, 7.042, 5.167], [0.355, 8.304, 12.11], [5.987, 8.406, 11.351], [2.197, 3.895, 10.956], [0.211, 10.23, 10.458], [5.635, 9.435, 7.357], [4.702, 1.822, 6.348], [6.578, 3.609, 8.243], [3.113, 8.473, 7.219], [1.362, 5.244, 11.204], [0.404, 10.104, 14.6], [1.97, 3.516, 8.254], [2.627, 3.077, 9.652], [10.328, 1.296, 8.431], [8.047, 4.34, 6.051], [5.522, 2.664, 9.031], [7.188, 3.207, 6.773], [5.518, 9.542, 5.744], [3.425, 2.043, 21.146], [10.424, 0.573, 22.539], [1.536, 7.501, 17.493], [6.92, 2.042, 21.15], [5.169, 4.53, 22.915], [5.175, 6.971, 22.966], [5.118, 0.744, 19.075], [5.176, 9.78, 22.912], [9.007, 1.657, 15.46], [6.904, 8.681, 17.449], [10.444, 0.8, 17.328], [3.454, 10.037, 18.763], [10.365, 8.606, 17.392], [10.414, 4.708, 18.812], [10.421, 4.57, 20.958], [10.419, 7.294, 21.153], [10.43, 9.822, 20.954], [8.638, 0.679, 19.053], [1.677, 9.777, 22.909], [5.254, 7.368, 17.589], [3.422, 4.571, 20.96], [3.462, 4.747, 18.789], [10.422, 2.045, 21.152], [6.961, 4.752, 18.82], [1.657, 8.619, 19.231], [3.423, 7.292, 21.156], [8.67, 4.53, 22.914], [3.954, 5.845, 16.81], [6.927, 7.29, 21.147], [1.645, 2.063, 17.515], [8.566, 7.42, 17.686], [3.321, 3.285, 17.443], [1.677, 1.718, 22.962], [3.425, 0.572, 22.537], [5.166, 2.178, 17.524], [8.668, 6.974, 22.973], [6.912, 7.925, 12.543], [3.567, 0.784, 17.079], [6.827, 0.94, 17.227], [3.429, 9.816, 20.955], [6.923, 5.824, 22.542], [8.671, 3.16, 21.441], [5.212, 3.41, 19.216], [0.993, 7.25, 15.01], [10.281, 6.109, 17.098], [10.428, 3.312, 17.417], [6.922, 0.575, 22.541], [8.672, 8.41, 21.438], [1.754, 0.658, 19.025], [1.67, 4.526, 22.914], [8.676, 9.783, 22.906], [5.107, 8.68, 19.253], [8.685, 2.028, 17.517], [1.672, 8.408, 21.438], [8.677, 8.682, 19.328], [8.678, 3.405, 19.287], [5.124, 5.954, 19.09], [5.17, 1.723, 22.968], [5.172, 3.162, 21.44], [5.176, 8.408, 21.439], [1.666, 6.969, 22.968], [6.923, 9.82, 20.957], [10.418, 5.822, 22.544], [6.867, 10.128, 18.838], [1.643, 3.447, 19.323], [1.673, 3.16, 21.438], [3.42, 5.822, 22.545], [3.35, 8.49, 17.245], [8.67, 1.723, 22.968], [6.924, 4.568, 20.959], [10.411, 10.034, 18.859], [6.904, 6.144, 17.329], [4.106, 9.626, 15.384], [8.452, 7.346, 15.545], [4.842, 5.258, 15.196], [1.654, 3.795, 14.271], [5.59, 7.579, 15.312], [7.025, 3.41, 17.285], [1.004, 8.621, 13.822], [10.058, 4.454, 14.936], [4.901, 3.551, 15.42], [9.927, 6.103, 15.168], [7.611, 3.454, 14.876], [10.289, 1.647, 13.249], [8.707, 5.928, 19.082], [2.332, 6.427, 11.666], [8.844, 6.206, 13.396], [1.761, 5.933, 18.695], [3.34, 9.871, 10.893], [7.045, 7.094, 14.319]]}, "structure_after_r2SCAN": {"cell_angstrom": [10.5, 10.5, 28.0], "elements": "Si O O O O Si Si O O O Si O Si O O Si Si O Si Si O O O O O O O Si O O Si O O O O O O O Si O Si Si O O Si O Si O O O O Si O O O O Si O O O Si O O Si O O Si O O Si Si Si O Hf Hf O O O O O O O O Hf O Hf O O O O O Hf O Hf O Hf O O O O O Hf Hf O O Hf Hf O O O O O Hf Hf O O O O Hf Hf O O O O Hf Hf O O O O Hf Hf O O Hf Hf O Hf Hf O O O Hf O Na O Ti Na O O Ti O O Ti Na O O O O O Na Ti", "tags": "000001011011011100101010101100101100001101100101011011011110000110100100221222121111112221212121122121112212111222111122122112111222222112212211111111111111111111", "positions_angstrom": [[2.89, 8.423, 5.602], [7.888, 6.806, 5.95], [8.286, 2.009, 6.929], [9.665, 8.575, 5.454], [4.387, 8.602, 5.027], [9.22, 1.978, 12.191], [6.776, 9.222, 8.484], [4.184, 3.378, 9.547], [0.228, 4.829, 12.274], [8.072, 8.752, 7.62], [10.291, 1.035, 15.026], [0.511, 5.486, 9.785], [1.938, 3.24, 6.669], [7.278, 0.036, 9.301], [6.398, 5.29, 14.186], [9.515, 6.072, 9.584], [1.843, 8.073, 8.143], [3.144, 2.26, 6.19], [0.3, 8.58, 10.505], [1.388, 6.0, 6.144], [6.108, 2.017, 10.387], [4.971, 0.527, 5.437], [3.703, 5.879, 13.484], [1.742, 9.541, 5.245], [8.613, 5.416, 10.744], [8.966, 5.626, 8.139], [9.683, 7.698, 9.729], [9.076, 4.938, 12.252], [0.643, 9.047, 7.602], [0.4, 2.81, 6.365], [0.412, 1.181, 9.906], [2.182, 4.626, 5.906], [4.41, 7.767, 11.469], [8.487, 3.424, 12.469], [7.006, 9.18, 5.192], [5.868, 2.868, 5.881], [1.496, 6.551, 7.676], [10.315, 5.756, 5.846], [3.338, 7.088, 12.528], [6.311, 8.183, 9.668], [8.16, 8.385, 6.026], [6.834, 0.624, 10.756], [8.025, 0.912, 11.788], [10.125, 0.452, 5.974], [8.85, 5.644, 6.515], [2.053, 1.509, 9.921], [0.329, 9.528, 6.064], [1.796, 8.339, 9.74], [4.987, 1.571, 7.941], [10.106, 2.22, 10.818], [2.735, 8.476, 13.238], [9.874, 1.693, 6.946], [1.201, 1.853, 15.274], [5.731, 10.056, 11.352], [2.157, 7.042, 5.167], [0.24, 8.23, 12.063], [5.908, 8.381, 11.267], [2.188, 3.87, 10.957], [0.18, 10.184, 10.421], [5.635, 9.435, 7.357], [4.702, 1.822, 6.348], [6.578, 3.609, 8.243], [3.113, 8.473, 7.219], [1.307, 5.202, 11.148], [0.292, 9.931, 14.561], [1.97, 3.516, 8.254], [2.616, 3.052, 9.654], [10.328, 1.296, 8.431], [8.047, 4.34, 6.051], [5.522, 2.661, 9.039], [7.188, 3.207, 6.773], [5.518, 9.542, 5.744], [3.212, 1.941, 20.87], [10.211, 0.471, 22.263], [1.344, 7.374, 17.23], [6.707, 1.941, 20.874], [4.956, 4.428, 22.639], [4.962, 6.869, 22.69], [4.911, 0.627, 18.865], [4.963, 9.678, 22.636], [8.748, 1.623, 15.229], [6.71, 8.563, 17.209], [10.263, 0.614, 16.785], [3.234, 9.891, 18.516], [10.163, 8.472, 17.142], [10.202, 4.594, 18.568], [10.208, 4.469, 20.682], [10.206, 7.192, 20.877], [10.216, 9.72, 20.678], [8.493, 0.587, 18.705], [1.464, 9.675, 22.633], [5.06, 7.253, 17.324], [3.208, 4.469, 20.684], [3.279, 4.64, 18.53], [10.209, 1.943, 20.876], [6.742, 4.653, 18.566], [1.461, 8.523, 18.953], [3.209, 7.19, 20.88], [8.457, 4.428, 22.638], [3.822, 5.686, 16.548], [6.713, 7.188, 20.871], [1.495, 1.996, 17.289], [8.366, 7.302, 17.465], [3.166, 3.168, 17.174], [1.463, 1.617, 22.686], [3.212, 0.471, 22.261], [4.947, 2.007, 17.342], [8.455, 6.873, 22.697], [6.843, 7.872, 12.428], [3.385, 0.637, 16.858], [6.593, 0.803, 16.972], [3.215, 9.715, 20.679], [6.71, 5.722, 22.266], [8.458, 3.058, 21.165], [5.005, 3.306, 18.971], [0.909, 7.104, 14.908], [10.07, 5.972, 16.905], [10.21, 3.14, 17.227], [6.708, 0.473, 22.265], [8.459, 8.308, 21.162], [1.482, 0.547, 18.72], [1.457, 4.425, 22.638], [8.463, 9.681, 22.63], [4.896, 8.581, 18.972], [8.404, 1.976, 17.237], [1.458, 8.306, 21.162], [8.47, 8.61, 19.059], [8.431, 3.313, 19.006], [4.922, 5.861, 18.841], [4.957, 1.621, 22.692], [4.958, 3.06, 21.164], [4.962, 8.306, 21.163], [1.453, 6.867, 22.692], [6.71, 9.718, 20.681], [10.204, 5.721, 22.268], [6.677, 10.005, 18.582], [1.464, 3.356, 19.044], [1.46, 3.059, 21.162], [3.206, 5.72, 22.269], [3.154, 8.348, 16.982], [8.457, 1.621, 22.692], [6.71, 4.466, 20.683], [10.207, 9.934, 18.54], [6.715, 6.03, 17.068], [4.018, 9.528, 15.181], [8.324, 7.274, 15.352], [4.676, 5.1, 14.938], [1.426, 3.497, 13.906], [5.431, 7.552, 15.088], [6.762, 3.294, 17.008], [0.911, 8.514, 13.759], [9.946, 4.329, 14.758], [4.663, 3.392, 14.978], [9.792, 5.969, 14.992], [7.204, 3.227, 14.572], [10.24, 1.456, 13.275], [8.49, 5.822, 18.86], [2.22, 6.447, 11.532], [8.733, 6.105, 13.27], [1.583, 5.814, 18.416], [3.239, 9.927, 11.127], [6.9, 7.014, 14.179]]}, "run_times": ["melt and quench of 2 cells with the learned potential PET-MAD, 64 runs (162 atoms): 1,758 to 5,861 s each on 4 vCPUs (AMD EPYC, Intel Xeon).", "r²SCAN relaxation, 127 runs (162 atoms): 90 to 885 s each on 16 vCPUs (AMD EPYC, Intel Xeon).", "HSE06 single point, 4 runs (162 atoms): 445 to 780 s each on 16 vCPUs (AMD EPYC, Intel Xeon)."]}